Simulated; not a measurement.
{"material": "amorphous Al₈₉Nb₁₁ oxide", "family": "amorphous high-κ oxides", "design": {"base": "Al", "second": "Nb", "second_percent": 11, "third": null, "third_percent": 0, "fourth": null, "fourth_percent": 0, "nitrogen": 0}, "nominal_atomic_percent": {"Al": 34.1, "Nb": 4.21, "O": 61.69}, "method": "One cell of this glass, which learned potentials quenched from the melt and DFT then relaxed. One cell's values scatter about the glass's. Springs kept the hot anions from pairing. So fast a quench leaves more disorder than a real glass has, and the composition may really crystallise or unmix. VASP then calculated the cells in r²SCAN+rVV10 at one k-point, without spin. A cell counts as relaxed if no force is over 0.15 eV/Å. A learned potential proposes how the ions follow a strain or a field, and directions in which it slides are pinned. That can leave one cell's modulus a fifth too high. The moduli are Voigt's averages, an upper bound. Neighbours are counted within 1.32 times the cation's usual distance to its three nearest anions, and their means are over the cations. The mean bond length averages each kind of bond's median. The formation energy is from the elements' crystals and molecules, whose runs had their own cutoff and k-meshes, with no correction. The electrons' responses are plain r²SCAN's. The spectrum is of independent electrons on a finer mesh, with the empty bands raised by HSE06's shift. Tauc's line is fitted where α is 30,000 to 200,000 per cm, and no gap is given where it ends well below the cells' lowest transitions. The index is at 633 nm, from ε∞ in a finite field, with that spectrum's dispersion.", "check_against_measurements": {"summary": "Against measurements on dense films and bulk glasses of oxides and oxynitrides, this method's mean error, and its root-mean-square error in a change, were: density 1% low and 5% (45 cases); Young's modulus 18% low and 21% (29 cases); index 1% high and 3% (34 cases); dielectric constant κ 3% low and 37% (76 cases); Tauc gap 13% low and 23% (31 cases, and 1 with no value). Over amorphous materials of all sorts, they were 1% high and 2% for 50 bond lengths, and 1% high and 13% for 53 coordination numbers. No formation energy or thermal conductivity was compared.", "properties": {"density": {"bar": "met", "least_change_taken_as_resolved": "12%"}, "Young's modulus": {"bar": "missed, with an error in a change of 21% (23% among films), against a bar of 11% and 64% for predicting no change", "least_change_taken_as_resolved": "26%"}, "refractive index": {"bar": "missed, with an error in a change of 4.1% among films, against a bar of 3.5% and 19% for predicting no change", "least_change_taken_as_resolved": "7%"}, "dielectric constant κ": {"bar": "missed, with an error in a change of 37% (45% among films), against a bar of 15% and 90% for predicting no change", "least_change_taken_as_resolved": "57%"}, "Tauc gap": {"bar": "missed, with an error in a change of 23%, against a bar of 9% and 39% for predicting no change", "least_change_taken_as_resolved": "26%"}, "mean bond length": {"bar": "missed, with an error in a change of 2.7% among films, against a bar of 2% and 22% for predicting no change", "least_change_taken_as_resolved": "4%"}, "mean coordination number": {"bar": "missed, with an error in a change of 13% (15% among films), against a bar of 10% and 69% for predicting no change", "least_change_taken_as_resolved": "17%"}}}, "atoms_in_the_cell": {"Al": 34, "Nb": 4, "O": 61}, "density_g_per_cm3": 3.552, "youngs_modulus_gpa": 154.762, "mean_coordination": 4.789, "mean_bond_length_angstrom": 1.843, "formation_energy_ev_per_atom": -3.187, "static_dielectric_constant": 10.209, "refractive_index": 1.786, "tauc_gap_ev": 4.233, "bulk_modulus_gpa": 130.454, "shear_modulus_gpa": 59.42, "electronic_dielectric_constant": 3.115, "hse06_gap_between_levels_at_gamma_ev": 4.377, "failures": [], "structure_from_the_learned_potential": {"cubic_cell_side_angstrom": 10.196, "positions_angstrom": {"Al": [[4.73, 7.494, 2.561], [1.956, 1.86, 1.544], [6.09, 3.94, 1.22], [3.799, 6.67, 6.836], [5.7, 9.187, 0.287], [8.11, 9.924, 4.807], [8.458, 5.619, 9.831], [9.773, 0.672, 2.422], [1.128, 6.782, 0.585], [2.115, 2.18, 8.541], [3.888, 7.551, 9.44], [9.689, 3.632, 8.025], [8.563, 10.146, 0.006], [6.699, 7.4, 5.253], [2.655, 3.935, 6.046], [7.055, 4.801, 6.85], [4.126, 2.619, 3.568], [8.662, 3.068, 0.961], [7.145, 7.731, 8.327], [9.687, 6.189, 6.168], [2.056, 6.318, 4.326], [3.092, 9.852, 6.956], [5.167, 5.152, 4.373], [10.178, 8.078, 8.63], [6.061, 10.098, 6.501], [9.622, 8.04, 2.666], [2.097, 9.062, 2.913], [0.439, 8.944, 5.403], [1.552, 1.264, 4.584], [4.335, 4.321, 8.703], [4.731, 10.194, 4.101], [2.243, 9.726, 9.868], [9.973, 0.642, 7.586], [7.165, 6.709, 2.042]], "Nb": [[3.304, 4.949, 1.735], [7.267, 2.499, 4.193], [6.921, 2.135, 8.493], [0.219, 3.992, 3.703]], "O": [[8.471, 8.626, 9.06], [0.726, 10.016, 3.704], [6.398, 9.146, 4.506], [8.077, 3.342, 7.332], [5.133, 4.272, 2.72], [7.102, 1.111, 5.677], [0.789, 2.062, 2.931], [7.922, 6.157, 5.856], [3.063, 3.445, 7.731], [1.945, 7.883, 9.649], [0.107, 7.744, 6.854], [7.555, 5.997, 8.333], [3.914, 8.979, 3.061], [0.502, 9.798, 8.894], [6.534, 4.034, 5.122], [9.271, 9.356, 1.556], [7.382, 3.142, 2.364], [9.299, 1.459, 0.878], [8.988, 3.268, 4.652], [3.182, 1.107, 3.95], [0.263, 5.79, 4.602], [9.374, 10.135, 6.097], [0.539, 2.23, 7.735], [6.167, 8.144, 1.681], [1.621, 0.124, 6.078], [1.901, 0.066, 1.405], [1.159, 7.656, 2.156], [8.42, 0.918, 3.541], [3.948, 9.222, 0.089], [3.776, 6.279, 3.528], [4.029, 6.697, 1.062], [4.437, 10.112, 5.862], [2.603, 5.718, 5.953], [7.058, 5.421, 0.818], [5.705, 0.886, 7.943], [9.192, 4.017, 9.702], [9.705, 4.088, 2.058], [0.092, 4.995, 7.235], [6.928, 2.892, 0.013], [5.285, 6.329, 5.893], [3.935, 5.991, 8.461], [1.848, 8.052, 4.581], [2.844, 0.58, 8.444], [5.798, 3.838, 7.86], [1.954, 4.857, 3.185], [9.079, 8.401, 4.342], [6.826, 8.5, 6.781], [3.216, 2.92, 2.1], [3.463, 8.238, 7.512], [5.554, 1.548, 3.586], [5.702, 7.899, 9.244], [1.446, 2.96, 5.203], [8.51, 1.081, 8.545], [6.832, 0.252, 0.143], [4.012, 3.765, 4.922], [1.782, 2.406, 10.161], [8.84, 6.666, 2.092], [1.919, 5.227, 0.58], [6.256, 6.551, 3.588], [4.549, 4.126, 0.241], [9.902, 6.676, 9.759]]}}, "structure_relaxed_by_dft": {"cubic_cell_side_angstrom": 10.192, "positions_angstrom": {"Al": [[4.735, 7.489, 2.558], [1.945, 1.867, 1.536], [6.086, 3.931, 1.224], [3.786, 6.671, 6.832], [5.692, 9.184, 0.29], [8.106, 9.913, 4.819], [8.45, 5.613, 9.823], [9.771, 0.67, 2.425], [1.122, 6.775, 0.58], [2.112, 2.184, 8.537], [3.885, 7.55, 9.437], [9.689, 3.629, 8.02], [8.556, 10.143, 0.013], [6.692, 7.394, 5.248], [2.653, 3.929, 6.044], [7.057, 4.792, 6.846], [4.127, 2.623, 3.551], [8.658, 3.066, 0.961], [7.144, 7.736, 8.324], [9.683, 6.19, 6.161], [2.051, 6.316, 4.323], [3.095, 9.852, 6.95], [5.164, 5.141, 4.376], [10.188, 8.073, 8.634], [6.054, 10.097, 6.51], [9.634, 8.034, 2.674], [2.105, 9.067, 2.914], [0.445, 8.945, 5.405], [1.56, 1.262, 4.58], [4.332, 4.322, 8.704], [4.736, 10.19, 4.089], [2.242, 9.729, 9.863], [9.966, 0.643, 7.593], [7.172, 6.703, 2.047]], "Nb": [[3.301, 4.962, 1.735], [7.27, 2.494, 4.198], [6.917, 2.139, 8.493], [0.221, 3.987, 3.701]], "O": [[8.473, 8.629, 9.058], [0.728, 10.016, 3.702], [6.4, 9.139, 4.497], [8.079, 3.336, 7.326], [5.131, 4.252, 2.728], [7.099, 1.109, 5.689], [0.788, 2.064, 2.931], [7.917, 6.154, 5.851], [3.064, 3.445, 7.729], [1.938, 7.88, 9.641], [0.114, 7.742, 6.851], [7.544, 5.998, 8.33], [3.919, 8.971, 3.058], [0.509, 9.798, 8.896], [6.522, 4.031, 5.129], [9.268, 9.348, 1.564], [7.384, 3.137, 2.369], [9.293, 1.455, 0.886], [8.976, 3.29, 4.656], [3.186, 1.104, 3.935], [0.264, 5.793, 4.597], [9.374, 10.135, 6.102], [0.54, 2.229, 7.727], [6.169, 8.127, 1.67], [1.63, 0.124, 6.068], [1.897, 0.073, 1.405], [1.172, 7.657, 2.149], [8.429, 0.927, 3.561], [3.941, 9.224, 0.091], [3.771, 6.264, 3.507], [4.024, 6.703, 1.052], [4.436, 10.11, 5.852], [2.601, 5.71, 5.946], [7.06, 5.413, 0.823], [5.701, 0.877, 7.954], [9.177, 4.006, 9.692], [9.691, 4.087, 2.058], [0.087, 4.996, 7.232], [6.923, 2.884, 0.022], [5.27, 6.331, 5.884], [3.93, 5.991, 8.455], [1.851, 8.052, 4.575], [2.843, 0.586, 8.436], [5.796, 3.838, 7.858], [1.946, 4.863, 3.172], [9.087, 8.401, 4.347], [6.82, 8.497, 6.775], [3.212, 2.918, 2.088], [3.456, 8.239, 7.507], [5.558, 1.55, 3.581], [5.697, 7.907, 9.234], [1.446, 2.955, 5.196], [8.51, 1.082, 8.55], [6.828, 0.251, 0.159], [4.003, 3.76, 4.916], [1.757, 2.412, 10.151], [8.848, 6.661, 2.103], [1.92, 5.222, 0.566], [6.247, 6.543, 3.584], [4.549, 4.12, 0.243], [9.891, 6.671, 9.755]]}}, "run_times": ["melt and quench on the learned potential PET-MAD-S 1.6 (with VASP's single points, to correct its pressure), 6 runs (99 to 100 atoms): 4,561 to 4,673 s each on 4 vCPUs (AMD EPYC).", "r²SCAN+rVV10 relaxation in VASP, 6 runs (99 to 100 atoms): 214 to 415 s each on 16 vCPUs (AMD EPYC, Intel Xeon).", "r²SCAN response to a field in VASP, 4 runs (99 to 100 atoms): 583 to 1,264 s each on 16 vCPUs (AMD EPYC, Intel Xeon).", "r²SCAN+rVV10 force constants in VASP, 4 runs (99 to 100 atoms): 348 to 548 s each on 16 vCPUs (AMD EPYC, Intel Xeon).", "r²SCAN+rVV10 elastic constants in VASP, 6 runs (99 to 100 atoms): 562 to 1,047 s each on 16 vCPUs (AMD EPYC, Intel Xeon).", "HSE06 levels in VASP, 4 runs (99 to 100 atoms): 127 to 172 s each on 16 vCPUs (AMD EPYC, Intel Xeon).", "r²SCAN optical spectrum in VASP, 4 runs (99 to 100 atoms): 271 to 669 s each on 16 vCPUs (AMD EPYC, Intel Xeon)."]}